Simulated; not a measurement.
{"formula": "IrSbSe", "space_group": "P2_13", "property": "point defect", "of": {"defect": "Sb vacancy"}, "method": {"name": "HSE06 supercell at one k-point, with the atoms held where r²SCAN left them after a search in PBEsol, and corrected for its size", "program": "VASP 6.6.1, with our DFT code for the band gap and the permittivities, and pydefect 0.10.1 for the correction", "known_error": "This sort of defect wasn't checked systematically, but donors' levels deeper than 0.1 eV were 0.3 eV from measured ones on average, and anion vacancies' 0.5 eV."}, "notes": ["The remaining notes are on the crystal's structure and ground state.", "The gap in r²SCAN is typically 20 to 30% too narrow, by our tests."], "caution": "Some of these results are doubtful; see the notes after them.", "values": {"host_band_gap_eV": 1.91}, "structure": {"cell": {"a": 6.229}, "sites": [["Ir", "4a", 0.254, 0.254, 0.254], ["Sb", "4a", 0.626, 0.626, 0.626], ["Se", "4a", 0.8703, 0.8703, 0.8703]], "relaxed_in": "r²SCAN", "starting_structure": "a calculated one from the Materials Project"}, "ground_state": {"method": "r²SCAN", "program": "our DFT code", "energy_above_hull_meV_per_atom": 0, "magnetic_order": "none"}, "notes_on_the_results": {"notes": ["Charges from +3 to −3 were calculated, in a supercell of 48 atoms whose images lie 10.8 Å apart. There, at one mean-value k-point, away from Γ, VASP relaxed 23 defect structures with PBEsol, and then, with r²SCAN, the best at each charge that the defect held. A relaxation stops, often at its first step in the second functional, once it is predicted to gain under 4 meV more in the first or 8 meV in the second, and that gain is counted. One that runs out of steps may have up to 50 meV left. The size correction (after Kumagai and Oba) uses a static permittivity of 20.", "VASP then ran HSE06 on six of the defect's structures and on the perfect cell, with the atoms held. Those are the states that were stable in r²SCAN or might become so, and the hybrid hasn't tested any other charge. The valence-band top is the perfect cell's highest level, moved by r²SCAN's step from its k-point to the true top, and the gap of 1.9 eV is HSE06's by our DFT code. These values leave out spin–orbit coupling, which narrows the ground state's gap by 0.07 eV.", "At a charge of −1 it was run only without spin, between two states that have spin. So a lower state there may have been missed, and the level that skips it isn't settled.", "As the Fermi level rises through the gap, the defect's charge seems to go from +2 to +1, then 0, then −2. (+2/+1) lies 0.15 eV above the valence-band top and 1.75 eV below the conduction-band bottom. (+1/0) lies 0.77 eV above the valence-band top and 1.13 eV below the conduction-band bottom. (0/−2) isn't settled, and came out 1.14 eV above the valence-band top and 0.77 eV below the conduction-band bottom. It takes more than one electron at once, but there the charge −1 lies 0.01 eV higher, so near that a negative U isn't shown.", "Counting from the valence-band top, the study from r²SCAN's energies, in the same gap, has (+3/+2) at 0.02 eV; (+2/+1) at 0.16 eV; (+1/0) at 0.73 eV; (0/−1) at 1.03 eV; (−1/−2) at 1.26 eV. Not all of that study's levels are settled.", "At a charge of +1, its 3 nearest Ir (at first 2.61 Å away) move about 0.15 Å outwards, and its nearest Se (at first 2.64 Å away) moves about 0.3 Å inwards. At a charge of 0, with one unpaired electron and 70% of the atoms' spin on three Ir, its 3 nearest Ir (at first 2.61 Å away) move about 0.1 Å outwards, and its nearest Se (at first 2.64 Å away) moves about 0.25 Å inwards. At a charge of +2, with one unpaired electron and 52% of the atoms' spin on one Se and one Ir, its 3 nearest Ir (at first 2.61 Å away) move about 0.15 Å outwards, and its nearest Se (at first 2.64 Å away) moves by under 0.05 Å on average. At a charge of −2, with one unpaired electron and 77% of the atoms' spin on three Ir, its 3 nearest Ir (at first 2.61 Å away) move about 0.05 Å outwards, and its nearest Se (at first 2.64 Å away) moves about 0.2 Å inwards.", "This method has missed carriers that trap themselves on low-spin Co in its oxides, so it may miss one on Ir here, and a level near a band edge may in truth be deeper. That near the valence-band top, and at so high a charge, (+2/+1) may not lie in the gap at all, given the error of the correction for the cell's size.", "Another form of this crystal is 2 meV per atom lower, so this one may be unstable to a distortion that this supercell can't hold."]}, "run_times": {"this_property": ["Our DFT code, r²SCAN single point (12 atoms, 54 k-points): 10 s on 4 vCPUs (AMD EPYC).", "Our DFT code, HSE06 single point with band energies (12 atoms, 54 k-points, bands at 4 k-points): 95 s on 16 vCPUs (AMD EPYC).", "Our DFT code, r²SCAN single point with band energies (12 atoms, 5×5×5 k-mesh, bands at 4 k-points): 13 s on 4 vCPUs (AMD EPYC).", "Our DFT code, r²SCAN DFPT Γ-point phonons, permittivity and Born charges with their ground state (12 atoms, 54 k-points, further k-points of its own for the field's response): 41 s on 16 vCPUs (AMD EPYC).", "pydefect, finite-size charge corrections, 32 runs: 2 to 4 s each on 4 vCPUs, summing to 80 s.", "Its runs, timed or not, include those on the perfect crystal, and the semilocal search for the defect's structures."]}}